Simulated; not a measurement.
{"formula": "Zr3Ru2Ag", "space_group": "P4/mmm", "property": "Bader charges", "method": {"name": "r²SCAN, with Bader's analysis of the density", "program": "our DFT code", "known_error": "In our tests on over 100 crystals, our DFT code's and VASP's mean charges of an element differed by 0.01 e in the median, and by about 0.3 e at most, in perchlorates, where our DFT code's match a calculation with all the electrons."}, "notes": ["Sites are numbered by element in the order of the structure's list, and are given only where an element's atoms differ by 0.05 e or more.", "A Bader charge is not an oxidation state: in a salt it's usually smaller, and in an alloy it also counts how the atoms share the space.", "Our own script averages the atoms' charges, and gives any maximum of the density on a bond between two like atoms of a non-metal or metalloid to those atoms.", "Electrons between the atoms, as in an electride, count as an atom's unless the density has a maximum there."], "values": {"mean_charges_e": {"Zr": 1.48, "Ru": -1.65, "Ag": -1.15}, "charges_of_unlike_sites_e": {"Zr1": 1.53, "Zr2": 1.46}, "mean_basin_volumes_Å3": {"Zr": 14.1, "Ru": 22.2, "Ag": 23.1}}, "structure": {"cell": {"a": 3.247, "c": 10.405}, "sites": [["Zr", "1a", 0, 0, 0], ["Zr", "2g", 0, 0, 0.3144], ["Ru", "2h", 0.5, 0.5, 0.1591], ["Ag", "1d", 0.5, 0.5, 0.5]], "relaxed_in": "r²SCAN", "starting_structure": "a calculated one from the Alexandria database"}, "ground_state": {"method": "r²SCAN", "program": "our DFT code", "energy_above_hull_meV_per_atom": 61, "magnetic_order": "none"}, "run_times": {"this_property": ["Our DFT code, r²SCAN single point with Bader charges (6 atoms, 768 k-points): 17 s on 4 vCPUs (AMD EPYC)."]}}